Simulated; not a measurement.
{"formula": "Cs3Ga2As3", "space_group": "P2_1/m", "property": "relaxed structure and formation energy", "method": {"name": "r²SCAN+rVV10", "program": "dft"}, "notes": ["A learned potential took the relaxation's first steps, and DFT finished it. No distortion of lower symmetry was looked for, except any that an order of spins or orbitals brings, so the crystal may be unstable against one.", "The hull is built from a list of measured and predicted phases of these elements, in the same method. Most of those were relaxed by a learned potential and then loosely by DFT, which in a few left the potential's cell as it was.", "A label such as Cs1 counts that element's sites, in the structure's order.", "The formation energy is relative to bcc Cs, α-Ga and grey As.", "Our list of phases has no other structure of this formula, so none was compared."], "caution": "Some of these results are doubtful; see the notes after them.", "structure": {"cell": {"a": 7.994, "b": 6.164, "c": 10.989, "beta": 109.8}, "sites": [["Cs", "2e", 0.0366, 0.25, 0.1475], ["Cs", "2e", 0.3441, 0.25, 0.9228], ["Cs", "2e", 0.9438, 0.25, 0.5833], ["Ga", "4f", 0.4828, 0, 0.3474], ["As", "2e", 0.3244, 0.25, 0.4678], ["As", "2e", 0.6548, 0.25, 0.261], ["As", "2e", 0.7196, 0.25, 0.8125]], "relaxed_in": "r²SCAN+rVV10", "before_relaxation": {"source": "a guess, made by putting other elements into another crystal's structure, and relaxing or resizing it with learned potentials", "space_group": "P2_1/m", "cell": {"a": 8.079, "b": 6.28, "c": 11.111, "beta": 109.88}, "sites": [["Cs", "2e", 0.0346, 0.25, 0.1488], ["Cs", "2e", 0.3504, 0.25, 0.9115], ["Cs", "2e", 0.9336, 0.25, 0.573], ["Ga", "4f", 0.4759, 0, 0.3482], ["As", "2e", 0.3279, 0.25, 0.472], ["As", "2e", 0.6387, 0.25, 0.2572], ["As", "2e", 0.7286, 0.25, 0.8067]]}}, "values": {"formation_energy_eV_per_atom": -0.624, "energy_above_hull_meV_per_atom": 4, "cohesive_energy_eV_per_atom": 2.82, "band_gap_eV": 0.82, "gap_is_direct": false, "least_direct_gap_eV": 0.85, "density_g_per_cm3": 4.97, "volume_Å3_per_atom": 31.84, "magnetic_order": "none", "dimensions_of_bonding": 3, "is_polar": false, "nearest_neighbours_Å": {"Ga–As": 2.46, "Cs–As": 3.49}, "neighbours": {"Cs1": "5 As at 3.49 to 3.69 Å [distorted CsAs₅ trigonal bipyramid]", "Cs2": "6 As (4 at 3.60 to 3.70 and 2 at 4.38 Å), 6 Cs at 3.97 to 4.21 Å and 2 Ga at 3.99 Å [1 more As at 4.72 Å]", "Cs3": "7 As (5 at 3.51 to 3.69 and 2 at 4.36 Å), 5 Cs (2 at 3.84, 1 at 4.01 and 2 at 4.24 Å) and 4 Ga (2 at 4.03 and 2 at 4.04 Å) [1 more As at 4.68 Å]", "Ga": "4 As at 2.46 to 2.62 Å and 2 Ga at 3.08 Å [GaAs₄ tetrahedron, angles 102 to 116°]", "As1": "4 Ga (2 at 2.60 and 2 at 2.62 Å) and 4 Cs (1 at 3.49, 1 at 3.67 and 2 at 3.69 Å)", "As2 and As3": "2 Ga at 2.46 to 2.48 Å (77 to 78° apart) and 7 Cs (5 at 3.51 to 3.70 and 2 at 4.36 to 4.38 Å)"}, "shortest_distances_of_other_pairs_Å": {"Cs–Ga": 3.82}, "lowest_mixture_of_other_formulas": [{"formula": "Cs2GaAs2", "space_group": "Pnma", "share_of_atoms": 0.781, "formation_energy_eV_per_atom": -0.662, "structure_is_by_analogy": true}, {"formula": "Cs3Ga3As4", "space_group": "Pnna", "share_of_atoms": 0.156, "formation_energy_eV_per_atom": -0.61, "structure_is_by_analogy": true}, {"formula": "CsGa3", "space_group": "I-4m2", "share_of_atoms": 0.062, "formation_energy_eV_per_atom": -0.247, "structure_is_from": "the Materials Project"}], "energy_above_that_mixture_meV_per_atom": 4}, "notes_on_the_results": {"notes": ["Through its 4 As, Ga shares edges with 3 Ga, and corners with 2 Ga (Ga–As–Ga 119°). That count leaves out Cs.", "No moments survive from a start with parallel spins.", "The band gap is indirect, from a point near k = (0.23, 0, −0.04) to the zone-boundary point k = (0.5, 0, 0). At their nearest, the two edges' k-points lie 0.23 Å⁻¹ apart. The least direct gap lies at the zone-boundary point k = (0.5, 0, 0). Here k is in the reciprocal axes of the conventional cell.", "At its size, the gap in r²SCAN+rVV10 is typically 20 to 40% too narrow, by our tests, and can be under half the real one."], "on_the_method": {"known_error": "On compounds with a large volume per atom in our tests, it missed measured formation enthalpies by 0.06 eV per atom and volumes by 1.7% on average. Its competing phases and elements may have used any of our builds. Put on one zero, their energies agreed within 0.13 meV per atom in nine of ten, but about one magnetic run in fifty ended in another state."}}, "run_times": {"relaxation_and_ground_state": ["The learned potential PET-MAD, first guess at the structure, which DFT may not use (16 atoms): 11 s on 4 vCPUs (Intel Xeon).", "r²SCAN+rVV10 single point, 2 runs (16 atoms): 13 s (24 k-points, spin-polarised) and 19 s (72 k-points) on 16 vCPUs (Intel Xeon).", "r²SCAN+rVV10 relaxation (16 atoms, 36 k-points, 7 steps): 22 s on 16 vCPUs (Intel Xeon).", "r²SCAN+rVV10 single point with band energies, 2 runs (16 atoms, 50 k-points): 34 s (bands at 34 k-points) and 35 s (bands at 109 k-points) on 16 vCPUs (Intel Xeon).", "Together these used 34 vCPU-minutes."]}}